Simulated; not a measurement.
{"formula": "Mg3Cd", "space_group": "P6_3/mmc", "property": "relaxed structure and ground state", "method": {"name": "optB86b-vdW", "program": "VASP 6.6.1", "in_general": "The crystal is relaxed with density functional theory in VASP, a plane-wave PAW code, using optB86b-vdW, a nonlocal van der Waals functional, with spin. DFT starts from a learned potential's guess (PET-MAD or PET-OMat) where that lies near the starting structure, and from the starting structure too where the guess goes far. A few collinear magnetic orders are tried wherever a moment survives, and the relaxation keeps the starting symmetry unless such an order lowers it. All this is at 0 K, for perfectly ordered crystals, without zero-point energy, spin–orbit coupling or a Hubbard U. VASP gives the energies, forces and stresses, and our own optimiser moves the atoms and the cell, with the stress corrected for the finite cutoff."}, "structure": {"cell": {"a": 6.259, "c": 5.063}, "sites": [["Mg", "6h", 0.8321, 0.6642, 0.25], ["Cd", "2c", "1/3", "2/3", 0.25]], "relaxed_in": "optB86b-vdW", "starting_structure": "a calculated one from the Materials Project", "before_relaxation": {"space_group": "P6_3/mmc", "cell": {"a": 6.3, "c": 4.947}, "sites": [["Mg", "6h", 0.8325, 0.665, 0.25], ["Cd", "2c", "1/3", "2/3", 0.25]]}}, "values": {"volume_Å3_per_atom": 21.47, "density_g_per_cm3": 3.58, "formation_energy_eV_per_atom": -0.076, "band_gap_eV": 0.0, "magnetic_order": "none"}, "notes_on_the_results": {"notes": ["Relaxed Mg₃Cd: space group P6_3/mmc, 8 atoms in the primitive cell, 21.47 Å³ per atom, 3.58 g/cm³", "Neighbours: Mg has 4 Cd (2 at 3.10 and 2 at 3.13 Å) and 8 Mg (2 at 3.11, 4 at 3.12 and 2 at 3.15 Å) [anticuboctahedron]. Cd has 12 Mg (6 at 3.10 and 6 at 3.13 Å) [anticuboctahedron].", "Formation energy: −0.076 eV per atom, from hcp Mg (space group P6_3/mmc) and hcp Cd (space group P6_3/mmc).", "Magnetism: no moments survive from a start with parallel spins.", "Band gap (optB86b-vdW): none, so it is a metal. The density of states at the Fermi level, averaged over about 0.1 eV, is 0.33 per eV per atom."]}, "run_times": {"this_calculation": ["VASP, optB86b-vdW single point, 2 runs (8 atoms): 45 s (36 k-points, spin-polarised, light settings) and 59 s (392 k-points) on 16 vCPUs (AMD EPYC).", "The learned potential PET-OMat, finite-difference Hessian to precondition DFT's relaxation, 2 runs (8 atoms): 9 s each on 4 vCPUs (AMD EPYC).", "VASP, optB86b-vdW relaxation, 2 runs (8 atoms): 1.8 min (150 k-points, 3 steps) and 2.3 min (392 k-points, 4 steps) on 16 vCPUs (AMD EPYC).", "VASP, optB86b-vdW single point with band energies (8 atoms, 392 k-points, bands at 92 k-points): 1.7 min on 16 vCPUs (AMD EPYC).", "Together these used 2.0 vCPU-hours."]}}